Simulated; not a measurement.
{"formula": "Cu2V2O7", "space_group": "C2/m", "property": "refractive index and optical absorption", "method": {"name": "r²SCAN by independent particles, moved to HSE06's gap, without excitons, local fields, phonons or spin–orbit coupling", "program": "dft", "known_error": "We have no test on magnets, and in our tests on 54 other crystals with direct gaps over 1.2 eV, it missed the refractive index measured below the gap by 3% on average."}, "notes": ["The onsets share the error of HSE06's gap. In our tests on nine magnetic oxides of copper, HSE06's gap was always wider than the measured one, by 1.4 eV on average.", "Coordinates of k are in the reciprocal axes of the conventional cell.", "The remaining notes are on the crystal's structure and ground state.", "r²SCAN can choose the wrong magnetic order, or give one to a crystal that really has none."], "caution": "Some of these results are doubtful; see the notes after them.", "structure": {"cell": {"a": 7.612, "b": 8.167, "c": 5.103, "beta": 113.43}, "sites": [["Cu", "4g", 0, 0.3199, 0], ["V", "4i", 0.1993, 0, 0.4105], ["O", "2c", 0, 0, 0.5], ["O", "4i", 0.4013, 0, 0.7348], ["O", "8j", 0.1895, 0.1677, 0.2164]], "relaxed_in": "r²SCAN", "starting_structure": "a calculated one from the Alexandria database"}, "values": {"refractive_index_at_long_wavelengths": 2.13, "electronic_permittivity": 4.53, "refractive_index_at_589_nm": 2.23, "refractive_index_at_589_nm_by_polarisation": {"at 14° from a": 1.96, "at 38° from c": 2.33, "along b": 2.36}, "birefringence_at_long_wavelengths": 0.343, "birefringence_at_589_nm": 0.4, "abbe_number": 14, "onset_of_direct_absorption_at_1_per_μm_eV": 3.53, "onset_above_band_gap_eV": 0.1, "onset_of_direct_absorption_at_10_per_μm_eV": 3.55, "direct_absorption_at_589_nm_per_μm": 0, "efficiency_of_an_ideal_solar_cell_0.5_μm_thick_by_direct_absorption_percent": 1.1}, "measured": ["Measured on Cu2V2O7 (β, C2/c): refractive index 2.055 (at 589 nm)."], "ground_state": {"method": "r²SCAN", "program": "dft", "energy_above_hull_meV_per_atom": 15, "magnetic_order": "antiferromagnetic"}, "notes_on_the_results": {"notes": ["Every transition is moved up by 2.00 eV, which makes the least direct gap 3.53 eV, as in HSE06. The band gap in HSE06 is 3.43 eV, and without phonons nothing is absorbed between the two.", "The transition across r²SCAN's least direct gap, at a point near k = (0.28, 0, 0.1), is weak: its Kane energy 2|p|²/m is 0.20 eV, as a mean over polarisations. No transition at that point up to 3.0 eV higher has a mean Kane energy of 1 eV. But absorption is strong just above that gap, so the transition across the least direct gap doesn't describe the edge.", "The polarisations' onsets lie close together: their spread, from where one reaches 1 per μm to where all do, is 0.04 eV.", "Up to 11 eV, the mean ε₂, smoothed by 0.1 eV, has peaks of 4.4 at 3.7 eV, 4.1 at 5.4 eV, 4.8 at 6.1 eV and 6.0 at 7.1 eV.", "The shift exceeds the gap that it corrects, so the strength of the absorption near the edge is uncertain. Where that absorption is strong, the index is uncertain too, even at long wavelengths. In a magnet one shift for all transitions is crude, and those within an ion's own shell, which colour many such crystals, are missing.", "The remaining notes are on the crystal's structure and ground state.", "The crystal lies 15 meV per atom above another structure of this formula, a measured one (COD 9009357) in space group C2/c.", "Without a U, the gap in r²SCAN of a compound with moments on an open d shell can be several times too narrow."]}, "run_times": {"this_property": ["HSE06 single point with band energies (11 atoms, 60 k-points, bands at 7 k-points, spin-polarised): 53 s on 16 vCPUs (AMD EPYC).", "r²SCAN single point with independent-particle optics, 2 runs (11 atoms, 288 k-points, spin-polarised): 43 s (1 k-point for the optics, 27 empty bands) and 3.7 min (43 empty bands, k·p interpolation between the k-points) on 16 vCPUs (AMD EPYC).", "Together these used 85 vCPU-minutes."]}}